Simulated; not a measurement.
{"formula": "SrEu2SbBr3", "space_group": "P4/mmm", "property": "magnetic ordering temperature, exchange couplings and magnons", "method": {"name": "r²SCAN+U (U = 5.4 eV on Eu) linear response, with a classical Monte Carlo", "program": "The DFT code and UppASD 6.0.2"}, "notes": ["These values belong to the calculated collinear order, which may well not be the real one, and another order would have others.", "The spins are turned slightly, with all the electrons free to relax, and the energy is mapped on E = −Σ J e·e over pairs of unit vectors, so a positive J favours parallel spins.", "The model leaves out anisotropy, which can hold a collinear order against a small gain.", "The Curie–Weiss temperature is much rougher than an ordering temperature, and can have the wrong sign where couplings compete.", "A coupling's neighbours are the number of such pairs that an atom of its first site has, on average.", "The values leave out spin–orbit coupling.", "The remaining notes are on the crystal's structure and ground state.", "r²SCAN can make the volume of a compound of divalent Eu 5% too small."], "caution": "Some of these results are doubtful; see the notes after them.", "structure": {"cell": {"a": 6.297, "c": 6.336}, "sites": [["Sr", "1a", 0, 0, 0], ["Eu", "2e", 0, 0.5, 0.5], ["Sb", "1b", 0, 0, 0.5], ["Br", "1d", 0.5, 0.5, 0.5], ["Br", "2f", 0, 0.5, 0]], "relaxed_in": "r²SCAN+rVV10", "starting_structure": "a calculated one from the Open Quantum Materials Database"}, "values": {"curie_temperature_K": null, "mean_field_temperature_K": null, "curie_weiss_temperature_K": -23, "model_keeps_the_order": false, "magnon_bandwidth_meV": null, "mean_spins_with_what_they_induce_μB": {"Eu": 7.0}, "chief_couplings": [{"pair": "Eu–Eu", "distance_Å": 4.45, "neighbours": 4, "J_meV": 0.06}, {"pair": "Eu–Eu", "distance_Å": 6.3, "neighbours": 2, "J_meV": -2.75}, {"pair": "Eu–Eu", "distance_Å": 6.3, "neighbours": 2, "J_meV": -0.13}, {"pair": "Eu–Eu", "distance_Å": 6.34, "neighbours": 2, "J_meV": -0.14}, {"pair": "Eu–Eu", "distance_Å": 9.96, "neighbours": 8, "J_meV": -0.03}]}, "ground_state": {"method": "r²SCAN+rVV10", "program": "dft", "energy_above_hull_meV_per_atom": 52, "magnetic_order": "ferromagnetic", "kind_of_order_is_decided_in_this_method": false}, "notes_on_the_results": {"notes": ["Europium's couplings are weak, so they can be sensitive to the PAW data, to the U, and to the orbitals on which that acts, which here are orthogonalised pseudo-atomic ones.", "In this calculation it is an insulator.", "All of one atom's couplings add up to: Eu −5.97 meV. The model fades them out between 7 and 14 Å, and each sum is of the faded ones, though the chief couplings are given whole.", "Cooled in UppASD, the model ends in a spiral or canted state, 6.0 meV per spin below this order. In that state the Eu–Eu pairs at 6.30 Å that are parallel in this order have a mean cosine of −1.00, and the Eu–Eu pairs at 6.34 Å that are parallel in this order have a mean cosine of −1.00.", "In a classical Monte Carlo (UppASD) the cooled state orders at 8.0 K, against 23 K in mean field. Since that state isn't the collinear order that was calculated, neither of its temperatures is given as a value. Couplings from small turns may not hold so far from the calculated order, so they suggest only that turning some spins would lower it.", "The response is on a k-mesh of 108 points, with a smearing of 0.05 eV.", "The remaining notes are on the crystal's structure and ground state.", "The magnetic order is undecided, since the lowest states are too close to rank with confidence.", "r²SCAN puts europium's filled 4f states too high, which often closes a gap, and then makes its magnetic order unreliable. In that functional the crystal's electrons nearly fill whole bands, so the real one may well be a semiconductor.", "r²SCAN+rVV10 can choose the wrong magnetic order in a metal."]}, "run_times": {"this_property": ["r²SCAN+U single point (7 atoms, 54 k-points, spin-polarised, light settings): 13 s on 4 vCPUs (Intel Xeon).", "r²SCAN+U single point with exchange couplings (7 atoms, 108 k-points, spin-polarised): 4.8 min on 4 vCPUs (Intel Xeon).", "UppASD, classical Heisenberg Monte Carlo temperature scan with the model's ground state (2 spins and 80 couplings per cell, supercells of some thousands of spins): 1.9 min on 2 vCPUs (AMD EPYC).", "Together these used 24 vCPU-minutes."]}}